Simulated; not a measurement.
{"material": "amorphous As₄₀Te₅₀Se₁₀", "nominal_atomic_percent": {"As": 40.0, "Se": 10.0, "Te": 50.0}, "how_its_cells_were_made": "A learned potential (a NEP) cooled 6 melts of about 100 atoms (starting temperature 1200 K) at 0.7 K/ps, under 0.3 GPa, and another, PET-MAD, annealed them. VASP, in r²SCAN+rVV10 without spin, then relaxed each glass's atoms and volume at 0 K. The melts were cooled under a load, which was chosen to bring six trial glasses near their measured densities. So fast a quench leaves more disorder than a real glass has, and the composition may really crystallise or unmix.", "cell": "Number 2 of 6. One cell's values scatter about the glass's.", "atoms_in_the_cell": {"As": 40, "Se": 10, "Te": 50}, "structure": {"method": "A learned potential's quench, last relaxed in r²SCAN+rVV10 by our DFT code.", "cubic_cell_side_angstrom": 14.75, "positions_angstrom": {"As": [[2.7, 10.44, 11.07], [11.66, 8.73, 4.77], [7.16, 3.04, 11.44], [1.17, 3.78, 9.79], [14.71, 8.25, 7.56], [8.92, 13.53, 2.68], [5.1, 4.5, 10.87], [4.24, 6.16, 14.22], [0.28, 11.88, 9.19], [14.21, 0.91, 8.89], [5.69, 5.63, 8.7], [1.03, 4.72, 7.38], [14.44, 3.18, 3.56], [10.76, 1.25, 11.41], [0.62, 4.38, 0.16], [3.59, 8.81, 1.95], [8.27, 10.98, 14.52], [3.87, 2.29, 13.3], [5.95, 6.23, 12.41], [10.76, 5.78, 3.96], [10.67, 11.76, 9.24], [1.78, 0.02, 8.84], [9.94, 10.28, 7.37], [7.83, 4.46, 13.4], [11.81, 13.72, 11.58], [3.5, 5.31, 4.51], [13.31, 4.03, 1.5], [10.35, 8.81, 11.98], [12.91, 1.89, 0.28], [4.93, 13.15, 4.64], [0.41, 2.09, 13.92], [8.6, 12.76, 5.0], [6.62, 11.28, 4.67], [6.11, 8.39, 11.16], [9.71, 6.03, 7.81], [0.08, 8.19, 10.01], [1.51, 0.9, 1.05], [4.71, 11.83, 14.23], [11.76, 4.3, 13.23], [1.61, 6.95, 4.39]], "Se": [[7.43, 7.2, 9.5], [1.99, 6.98, 7.45], [5.09, 7.02, 5.2], [5.89, 1.25, 12.36], [1.86, 7.12, 1.91], [3.16, 3.99, 6.55], [3.62, 0.4, 0.04], [6.3, 11.08, 1.14], [9.36, 10.9, 11.11], [14.46, 5.44, 4.47]], "Te": [[13.54, 8.77, 2.97], [14.38, 13.93, 12.02], [7.66, 0.23, 6.03], [9.23, 9.18, 3.69], [11.84, 9.01, 14.21], [2.17, 5.48, 11.46], [10.98, 0.25, 3.57], [10.1, 11.27, 1.83], [8.51, 8.42, 13.89], [5.69, 7.26, 1.4], [0.77, 13.14, 4.92], [12.8, 2.86, 11.27], [5.63, 1.29, 4.39], [8.73, 6.66, 5.46], [14.1, 2.12, 6.63], [8.74, 13.61, 8.82], [13.39, 0.11, 2.25], [2.35, 0.38, 6.28], [9.32, 2.34, 14.69], [7.14, 3.61, 7.81], [6.56, 3.94, 5.04], [13.46, 13.44, 7.67], [4.31, 12.95, 7.16], [3.84, 9.18, 4.58], [8.09, 3.05, 2.53], [14.52, 9.54, 13.74], [9.29, 5.44, 1.81], [1.49, 10.37, 7.37], [5.01, 3.82, 0.37], [3.92, 12.8, 10.9], [13.88, 11.49, 2.72], [9.82, 5.45, 11.87], [8.55, 14.56, 13.78], [11.08, 13.45, 14.1], [11.91, 4.55, 7.25], [3.14, 2.03, 9.79], [13.2, 10.27, 10.19], [13.2, 6.17, 10.02], [14.5, 12.24, 14.36], [6.44, 10.76, 7.2], [11.96, 11.09, 5.83], [3.56, 9.54, 13.38], [4.07, 8.8, 9.55], [2.88, 12.19, 3.27], [10.87, 3.38, 4.95], [11.07, 8.19, 8.57], [6.29, 12.11, 12.18], [10.3, 1.13, 8.84], [14.13, 5.75, 12.96], [2.18, 2.86, 2.71]]}}, "density": {"method": "The volume that VASP's r²SCAN+rVV10 gave after the learned potential's quench.", "known_error": "It was about 4% under the measured density in 32 chalcogenide glasses and films.", "g_per_cm3": 5.26}, "thermal_conductivity": {"method": "Calculated by the harmonic theory of Allen and Feldman, in r²SCAN+rVV10 without spin, by our plane-wave PAW DFT code. That relaxed the cell's atoms again at its volume, to 0.003 eV/Å, and found its force constants by perturbation theory, at 300 eV and Γ. They were interpolated to 4×4×4 wavevectors. The long-ranged forces of the Born charges are left out in this cell, where the filled and empty levels at that k-point, which may be a defect's, lie within 0.5 eV, and the levels there are smeared by 0.05 eV. A mode's diffusivity sums its couplings to the others by the heat flux, and we gave that sum's delta function a Gaussian's standard deviation of 0.31 meV, which is four spacings of the lower half of the modes. The modes have Bose–Einstein statistics, and the structure is frozen at every temperature. Anharmonicity, the long free paths of sound waves, any electrons' heat and a film's interfaces are left out.", "known_error": "It usually reads low, and it failed its check on changes. For about 35 chalcogenide glasses and films at room temperature, it gave a median of about 0.75 of the measured value, and 0.6 to 1.15 for eight in ten. Most bulk selenides read about 0.7, as did Ge₂Sb₂Te₅, the best-measured film, while one laboratory's films and two Te-rich glasses mostly read high. It followed the changes among bulk Ge–Ga–Se glasses, but among like tellurides it did worse than assuming none. Other temperatures are unchecked, and many such glasses soften or crystallise below 600 K.", "at_300_k_w_per_m_k": 0.129, "along_x_y_and_z_at_300_k_w_per_m_k": [0.118, 0.14, 0.129], "by_temperature_w_per_m_k": {"100 K": 0.121, "150 K": 0.126, "200 K": 0.127, "250 K": 0.128, "300 K": 0.129, "400 K": 0.129, "500 K": 0.129, "600 K": 0.13}}, "run_times": ["r²SCAN+rVV10 relaxation, perturbation theory and Allen–Feldman sums in our DFT code (100 atoms): 2,727 s on 16 vCPUs (AMD EPYC)."]}